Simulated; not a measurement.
{"formula": "Mn2InPaO6", "space_group": "R3", "property": "effective masses", "method": {"name": "r²SCAN+U without spin–orbit coupling or phonons, as the bare bands' conductivity masses, averaged over each edge's carriers at 300 K", "program": "The DFT code and BoltzTraP2 26.3.1"}, "notes": ["A carrier's mass is the harmonic mean over directions.", "The distance to the next band is the least at one k-point, among the states within 0.1 eV of the edge.", "A density-of-states mass is that of one band with both spins which would hold as many carriers.", "The moments are held in their order, which a real crystal may have lost at 300 K. Another order, even of nearly the same energy, can halve or double a heavy mass.", "Values are capped at 50 mₑ. A heavier mass is only rough, and the interpolation's noise can make it far too light.", "These masses can depend strongly on the U, and with the same U two codes differed by a quarter in one of our tests. Real carriers in such a crystal may hop as small polarons, which are left out.", "In reality an actinide's 5f bands are much changed by spin–orbit coupling and by correlation, which are left out, so the figures for any edge that is made of them are only a rough guide.", "Coordinates of k are in the reciprocal axes of the conventional cell.", "The remaining notes are on the crystal's structure and ground state.", "Few compounds of Pa have been made, so a missing competing phase is likelier than usual.", "In our tests on oxides of divalent Mn or Ni, the gap in r²SCAN with a U was mostly too narrow, by up to 1.8 eV.", "r²SCAN+U can choose the wrong magnetic order, or give one to a crystal that really has none."], "caution": "Some of these results are doubtful; see the notes after them.", "structure": {"cell": {"a": 5.536, "c": 14.766}, "sites": [["Mn", "3a", 0, 0, 0], ["Mn", "3a", 0, 0, 0.5004], ["In", "3a", 0, 0, 0.7153], ["Pa", "3a", 0, 0, 0.2148], ["O", "9b", -0.0044, 0.6971, 0.6158], ["O", "9b", 0.0367, 0.3609, 0.7831]], "relaxed_in": "r²SCAN+U (U = 1.7 eV on Mn)", "starting_structure": "a calculated one from the Alexandria database"}, "values": {"electron_mass_mₑ": "over 50", "electron_masses_by_direction_mₑ": {"in the ab plane": "over 50", "along c": "over 50"}, "electron_density_of_states_mass_mₑ": 32, "effective_density_of_conduction_states_at_300_K_per_cm3": 4.6e+21, "conduction_bottom_at": "Γ", "distance_to_the_next_conduction_band_of_its_spin_eV": 0.24, "distance_to_the_conduction_bottom_of_the_other_spin_eV": 0.01, "hole_mass_mₑ": 4.9, "hole_masses_by_direction_mₑ": {"in the ab plane": 4.5, "along c": 6.3}, "hole_density_of_states_mass_mₑ": 6.0, "effective_density_of_valence_states_at_300_K_per_cm3": 3.7e+20, "valence_top_at": "zone-boundary point k = (0.5, 0, 0.5)", "distance_to_the_next_valence_band_of_its_spin_eV": 0.08, "distance_to_the_valence_top_of_the_other_spin_eV": 0.1}, "ground_state": {"method": "r²SCAN+U", "program": "dft", "energy_above_hull_meV_per_atom": 48, "magnetic_order": "ferrimagnetic"}, "notes_on_the_results": {"notes": ["Electrons, whose edge lies at Γ: 260 mₑ in the ab plane and 140 along c, with a harmonic mean of 200. Their density-of-states mass, that of one band with both spins which would hold as many carriers as all their valleys do, is 32.1 mₑ. At the edge's own wavevector, the next band of its spin lies 0.24 eV higher. Among the states within 0.1 eV of the edge, that vertical distance is no smaller. The other spin's edge lies about 0.01 eV higher.", "The remaining notes are on the crystal's structure and ground state.", "Its opposed Mn moments are equal, as in an antiferromagnet, and it counts as ferrimagnetic only because no symmetry relates their sites."], "on_the_method": {"known_error": "We have no test on magnets or on bands as narrow as its electrons' and holes', whose masses depend strongly on the functional and the U, and whose real carriers often hop as small polarons."}}, "run_times": {"this_property": ["r²SCAN+U single point with band energies, 4 runs (10 atoms, 7×7×7 k-mesh, spin-polarised): from 20 s (bands at 74 k-points) to 40 s (bands at 283 k-points) on 16 vCPUs (Intel Xeon), summing to 2.2 min.", "BoltzTraP2, band interpolation and Boltzmann transport (10 atoms, 8 bands, 325 irreducible k-points): 7 s on 4 vCPUs (Intel Xeon).", "Together these used 36 vCPU-minutes."]}}